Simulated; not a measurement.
{"formula": "MgMnF4", "space_group": "Cm", "property": "Bader charges", "method": {"name": "r²SCAN+U (U = 1.7 eV on Mn), with Bader's analysis of the density", "program": "our DFT code", "known_error": "In our tests on over 100 crystals, our DFT code's and VASP's mean charges of an element differed by 0.01 e in the median, and by about 0.3 e at most, in perchlorates, where our DFT code's match a calculation with all the electrons."}, "notes": ["A Bader charge is not an oxidation state: in a salt it's usually smaller, and in an alloy it also counts how the atoms share the space.", "Our own script averages the atoms' charges, and gives any maximum of the density on a bond between two like atoms of a non-metal or metalloid to those atoms.", "The remaining notes are on the crystal's structure and ground state.", "In our tests on five chlorides and bromides, the gap in r²SCAN with a U was up to 1.5 eV too narrow. We have tested no fluoride, whose gap may be several eV too narrow.", "r²SCAN+U can choose the wrong magnetic order, or give one to a crystal that really has none."], "structure": {"cell": {"a": 7.172, "b": 7.113, "c": 6.311, "beta": 121.95}, "sites": [["Mg", "2a", 0, 0, 0], ["Mg", "2a", 0.4398, 0, 0.8794], ["Mn", "4b", 0.4488, 0.2564, 0.4374], ["F", "2a", 0.1128, 0, 0.6183], ["F", "2a", 0.3246, 0, 0.1032], ["F", "2a", 0.5216, 0, 0.6157], ["F", "2a", 0.7682, 0, 0.1088], ["F", "4b", 0.1177, 0.2075, 0.2585], ["F", "4b", 0.3971, 0.2806, 0.7723]], "relaxed_in": "r²SCAN+U (U = 1.7 eV on Mn)", "starting_structure": "a calculated one from the Alexandria database"}, "values": {"mean_charges_e": {"Mg": 1.8, "Mn": 1.66, "F": -0.87}, "mean_basin_volumes_Å3": {"Mg": 4.7, "Mn": 10.1, "F": 13.4}}, "ground_state": {"method": "r²SCAN+U", "program": "our DFT code", "energy_above_hull_meV_per_atom": 58, "magnetic_order": "antiferromagnetic"}, "notes_on_the_results": {"notes": ["The remaining notes are on the crystal's structure and ground state.", "Another structure of this formula, one from Alexandria in space group P2_1/c, lies 51 meV per atom below the crystal."]}, "run_times": {"this_property": ["Our DFT code, r²SCAN+U single point with Bader charges (12 atoms, 288 k-points, spin-polarised): 54 s on 16 vCPUs (Intel Xeon)."]}}